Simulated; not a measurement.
{"formula": "NaNbCl6", "space_group": "P2_1/c", "property": "band gap", "method": {"name": "HSE06, without phonons or spin–orbit coupling, but for the values that name the coupling", "program": "dft", "known_error": "We have no test on such crystals, and in our tests on other compounds of early transition metals HSE06 was usually wider than the measured gap, mostly an edge of absorption, by 0.4 to 1.0 eV."}, "notes": ["Coordinates of k are in the reciprocal axes of the conventional cell."], "structure": {"cell": {"a": 6.308, "b": 6.79, "c": 18.73, "beta": 91.15}, "sites": [["Na", "4e", 0.2033, 0.1878, 0.2527], ["Nb", "4e", 0.2592, 0.7145, 0.6129], ["Cl", "4e", 0.0506, 0.0345, 0.8461], ["Cl", "4e", 0.0816, 0.0097, 0.654], ["Cl", "4e", 0.1056, 0.7472, 0.0028], ["Cl", "4e", 0.3835, 0.6826, 0.7391], ["Cl", "4e", 0.4146, 0.0852, 0.0889], ["Cl", "4e", 0.4409, 0.1052, 0.4107]], "relaxed_in": "r²SCAN+rVV10", "starting_structure": "a measured one from the Crystallography Open Database"}, "values": {"band_gap_eV": 3.39, "gap_type": "direct", "valence_top_at": "Γ", "conduction_bottom_at": "Γ", "least_direct_gap_eV": 3.39, "band_gap_with_spin_orbit_eV": 3.38}, "ground_state": {"method": "r²SCAN+rVV10", "program": "dft", "energy_above_hull_meV_per_atom": 0, "band_gap_eV": 2.54, "magnetic_order": "none"}, "notes_on_the_results": {"notes": ["The conduction bands are as low at the zone-boundary point k = (0.5, 0, 0), to within 0.01 eV.", "The gap with spin–orbit coupling is HSE06's, less the 0.01 eV that the coupling takes from the gap in r²SCAN on this structure."]}, "run_times": {"this_property": ["HSE06 single point with band energies (32 atoms, 12 k-points, bands at 7 k-points): 53 s on 32 vCPUs (AMD EPYC).", "r²SCAN single point (32 atoms, 12 k-points): 20 s on 4 vCPUs (AMD EPYC).", "r²SCAN single point (32 atoms, 50 k-points): 14 s on 16 vCPUs (AMD EPYC).", "r²SCAN single point with band energies, 3 runs (32 atoms, 12 k-points): from 13 s (bands at 11 k-points) to 22 s (bands at 56 k-points) on 16 vCPUs (AMD EPYC), summing to 56 s.", "r²SCAN+SOC single point with band energies (32 atoms, 12 k-points, with a search for the band edges over many further k-points): 55 s on 16 vCPUs (AMD EPYC).", "Together these used 63 vCPU-minutes.", "Of these, the runs added for a study of the band edges with spin–orbit coupling (methods run: r²SCAN, r²SCAN+SOC) used 35 vCPU-minutes.", "A calculation may also rest on runs that weren't added for it."]}}